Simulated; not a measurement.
{"formula": "PtO2N2", "space_group": "R-3m", "property": "point defect", "of": {"defect": "Cl on O's site"}, "method": {"name": "r²SCAN+rVV10 supercell at one k-point, searched from several starting structures in PBEsol, corrected for its size, and set against HSE06's band edges", "program": "VASP 6.6.1, with our DFT code for the band edges and the permittivity, and pydefect 0.10.1 for the correction"}, "notes": ["Charges from +1 to −3 were calculated, in a supercell of 65 atoms whose images lie 10.2 Å apart. There, at one mean-value k-point, away from Γ, VASP relaxed 15 defect structures with PBEsol, and then, with r²SCAN+rVV10, the best at each charge that the defect held. A relaxation stops, often at its first step in the second functional, once it is predicted to gain under 4 meV more in the first or 8 meV in the second, and that gain is counted. One that runs out of steps may have up to 50 meV left. The size correction (after Kumagai and Oba) uses a static permittivity of 2.6 to 7.6 by axis.", "Each charge's spin was chosen at a k-point that splits degenerate levels, and in PBEsol unless another came close there, so a higher one may be the true one. Only the nearest neighbours are listed, so longer bonds may be left out. In such a compound of Pt, HSE06's gap may be too wide as well as too narrow, and the levels' depths err with it. The edges' error also passes into the formation energies of charged states, and of those with a shallow or localised carrier.", "The remaining notes are on the crystal's structure and ground state.", "In our tests on compounds of Rh, Ir, Pd, Pt or Au with oxygen or a halogen, the gap in r²SCAN+rVV10 was typically 30 to 50% narrower than HSE06's, which may itself be too wide."], "caution": "Some of these results are doubtful; see the notes after them.", "structure": {"cell": {"a": 3.134, "c": 23.612}, "sites": [["Pt", "3a", 0, 0, 0], ["O", "6c", 0, 0, 0.2942], ["N", "6c", 0, 0, 0.4768]], "relaxed_in": "r²SCAN+rVV10", "starting_structure": "a calculated one from the Alexandria database"}, "values": {"host_band_gap_eV": 3.35, "stable_charges": [1, 0], "further_charges_may_be_stable": true, "transition_levels": [{"charges": "+1/0", "above_valence_band_eV": 1.63, "below_conduction_band_eV": 1.72}], "formation_energy_with_fermi_level_at_valence_band_top_eV": {"+1": 0.36, "0": 1.99}, "formation_energy_with_fermi_level_in_mid_gap_eV": 1.99, "growth_for_these_energies": {"chemical_potentials_from_elements_at_0_K_eV": {"Cl": -1.2, "O": -0.94}, "in_equilibrium_with": ["the phases into which the crystal would decompose, in its place", "Cl₂ gas at 1000 K and 1 bar", "solid PtO₂ from the Materials Project", "solid Pt₃O₄ from the Materials Project"]}, "unpaired_electrons": {"+1": 0, "0": 1}, "capture_of_a_carrier": {"charge_before": 1, "captures": "electron", "zero_phonon_line_eV": 1.72, "relaxation_energy_eV": 0.57, "mean_phonon_energy_meV": 32, "huang_rhys_factor": 18.2, "classical_barrier_to_nonradiative_capture_eV": 0.57, "emission_peak_if_radiative_eV": 1.14, "emission_width_at_300_K_eV": 0.43}}, "ground_state": {"method": "r²SCAN+rVV10", "program": "our DFT code", "energy_above_hull_meV_per_atom": 73, "magnetic_order": "none"}, "notes_on_the_results": {"notes": ["Aligned by the mean electrostatic potential, HSE06's valence-band top lies 0.92 eV below r²SCAN+rVV10's, and its conduction-band bottom 0.49 eV above r²SCAN+rVV10's, whose gap is 1.94 eV with the supercell's settings. These values leave out spin–orbit coupling, which widens the ground state's gap by 0.02 eV. Unless it is said below, a deep level stays put while those edges move, so its depth changes by that edge's shift.", "At a charge of +1, it has 3 Pt at 2.36 Å, where O had 3 Pt at 2.03 Å, and lies 0.5 Å off the site. At a charge of 0, with one unpaired electron and 85% of the atoms' spin on one Pt and one O, it has 3 Pt at 2.34 to 2.67 Å, where O had 3 Pt at 2.03 Å, and lies 0.8 Å off the site. At a charge of −1, with two unpaired electrons and 85% of the atoms' spin on two Pt and two O, it has 3 Pt at 2.31 to 2.69 Å, where O had 3 Pt at 2.03 Å, and lies 0.9 Å off the site.", "By these energies the crystal can't form from N₂ and O₂ at 1000 K and 1 bar (−1.03 eV for N and −1.10 eV for O), so, of the growths that its competing phases allow, the one that needs the least of those gases is taken, whether or not it is the best. These energies put the crystal 54 meV per atom above its competing phases of other formulas, so it is taken as level with them, which narrows the chemical potentials' range or fixes them.", "At a charge of +1 the defect can capture an electron from the conduction-band bottom, which frees 1.72 eV. The atoms then move, by 3.6 amu^½ Å in mass-weighted distance, and give 0.57 eV to phonons, so the emission peaks at 1.14 eV. Of that relaxation, 0.06 eV is the correction for the cell's size, mostly for the ions' polarisation beyond it. The motion and its forces are only those within the cell. By the forces that set off that motion, the phonons' mean energy is 32 meV, and so the Huang–Rhys factor is 18. That makes the band 0.32 eV wide at half its height in the cold, and 0.43 eV at 300 K. The two states' parabolas cross 0.57 eV up, which is the classical barrier to capture without light. Any error in HSE06's gap passes into these energies. Stiff modes rule the phonons' mean energy, so the Huang–Rhys factor is a lower bound. The electron is taken from its band's edge, though by this method it first traps itself in this crystal, by 0.30 eV, which would lower the zero-phonon line by as much. In our tests in GaN, this method's emission peaks were 0.15 to 0.9 eV too low.", "At a charge of −1, but for the move of the conduction-band bottom to HSE06's, electrons are bound hardly more deeply than in the perfect crystal, if at all, and may lie on the host. So that charge isn't counted. Whether a charge more negative than 0 is stable isn't known, since that turns on an energy that this method can't give.", "These numbers aren't settled, and are only for information. With the Fermi level at the valence-band top, the formation energy came out at 4.58 eV at a charge of −1, 9.18 eV at −2 and 12.61 eV at −3. Counted from the valence-band top, the runs put the level (0/−1) at 2.59 eV.", "No growth is in equilibrium with so unstable a crystal. Its own atoms' chemical potentials are on average 0.05 eV higher than those that are used, and one element's may be many times that, which would shift the formation energies, but not the levels."], "on_the_method": {"known_error": "Twenty donors' levels were 0.15 eV from measured ones on average, but the seven deeper than 0.1 eV were 0.4 off and the worst 1.4; formation energies were 0.5 eV off for Schottky and Frenkel pairs, nearly all in halides, and a like calculation of neutral oxygen vacancies was 0.8 eV off."}}, "run_times": {"this_property": ["Our DFT code, r²SCAN single point, 2 runs (5 atoms): 5 s (169 k-points) and 7 s (722 k-points) on 4 vCPUs (AMD EPYC).", "Our DFT code, r²SCAN single point with band energies, 4 runs (5 atoms): from 5 s (169 k-points, bands at 15 k-points) to 6 s (169 k-points, bands at 42 k-points) on 4 vCPUs (AMD EPYC), summing to 22 s.", "Our DFT code, HSE06 single point with band energies (5 atoms, 169 k-points, bands at 4 k-points): 29 s on 16 vCPUs (AMD EPYC).", "Our DFT code, r²SCAN DFPT Γ-point phonons, permittivity and Born charges with their ground state (5 atoms, 338 k-points, further k-points of its own for the field's response): 12 s on 16 vCPUs (AMD EPYC).", "pydefect, finite-size charge corrections, 24 runs: 2 to 4 s each on 4 vCPUs (AMD EPYC), summing to 65 s.", "Its runs, timed or not, include those on the perfect crystal, and any on an element, but not those behind its hull of competing phases."]}}